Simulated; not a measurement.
{"material": "amorphous Mg₀.₈La₀.₂O₁.₁ on 4H-SiC", "family": "amorphous insulators on GaN and silicon carbide", "design": {"channel": "4H-SiC", "host": "Mg", "guest": "La", "share": 0.2, "nitrogen": 0}, "what": "one periodic stack of amorphous Mg₀.₈La₀.₂O₁.₁ and 4H-SiC(0001), with two interfaces", "formula": "La10Mg40C120H24O67Si120", "method": "Quenched from the melt with the learned potential PET-MAD, and partly relaxed in r²SCAN with the channel's inner planes held. The barriers use this stack's line-up, HSE06 edges for the channel, and dielectric-dependent PBE0 edges for the vibrating glass. The channel is two mirrored halves, whose backs are capped with hydrogen and face each other across a gap.", "check_against_measurements": {"summary": "Barriers for holes were compared with 18 photoemission values from three groups, mostly of simple oxides on GaN. A change of insulator within one group's values was 0.63 eV off, against 1.03 eV for predicting no change, but among the metal oxides alone it was hardly better than predicting no change. Barriers for electrons failed the same check (1.6 eV off, no better than no change), and oxynitrides, the interface's own dipole and the other properties are unchecked.", "properties": {"barrier for holes": {"bar": "missed, with an error in a change of 0.63 eV, where 0.5 was allowed and predicting no change gives 1.03", "least_change_taken_as_resolved": "0.65 eV"}}, "failed": {"barrier for electrons": "an error in a change of 1.63 eV, against a bar of 0.50 and 1.60 for predicting no change"}}, "known_limit": "Against 12 measured cases on GaN and SiC, ten of this method's conduction edges were within about 0.8 eV, as often high as low. MgO's was about 3 eV too low, and that of an oxide of Al and Ti 1.5 eV too high. So a change in the barrier for electrons between insulators was no better than predicting none.", "caveats": ["By our own rule, a cell is partly crystallised if its cations' strongest Bragg peak is over half a perfect crystal's. Glassy ones have 0.15 to 0.4 of it, and some lie between.", "The hybrid's gaps of these glasses can miss those of real films by about 2 eV either way. Silica's is 9.9 eV against a measured 8.9 (Afanas'ev and Stesmans, 2000), and MgO's barriers on GaN are 2.3 eV for holes and 0.1 for electrons, against a measured 1.2 and 2.8 (Supardan and colleagues, 2019)."], "why_null": "On GaN, this method put the conduction edge about 3 eV too low for MgO, and 1.5 eV too high for an oxide of Al and Ti, so it gives no barrier for electrons for insulators like those.", "quench_ps": 13.8, "partly_crystallised": false, "strongest_bragg_peak_of_the_cations": 0.384, "barriers_ev": {"electrons": null, "holes": 2.062}, "r2scan_gap_at_one_k_point_ev": 1.597, "largest_force_left_ev_angstrom": 0.185, "structure_from_learned_potential": {"lattice_angstrom": [[9.228, 5.328, 0.0], [-9.228, 5.328, 0.0], [0.0, 0.0, 44.988]], "sites_fractional": [["Si", 0.9991, 0.5027, 0.6087], ["Si", 0.1655, 0.8389, 0.609], ["Si", 0.0016, 0.0072, 0.6098], ["Si", 0.1647, 0.3392, 0.6092], ["Si", 0.3269, 0.6697, 0.6097], ["Si", 0.3308, 0.1702, 0.6079], ["Si", 0.5006, 0.5069, 0.6111], ["Si", 0.665, 0.8338, 0.6107], ["Si", 0.499, 0.002, 0.6108], ["Si", 0.6656, 0.3361, 0.6008], ["Si", 0.838, 0.6742, 0.6076], ["Si", 0.8335, 0.1705, 0.6099], ["C", 0.1629, 0.6701, 0.5947], ["C", 0.3347, 0.0038, 0.5956], ["C", 0.1659, 0.1725, 0.5946], ["C", 0.3334, 0.5047, 0.5961], ["C", 0.4984, 0.8357, 0.5963], ["C", 0.4993, 0.3383, 0.5953], ["C", 0.6672, 0.6694, 0.5953], ["C", 0.8316, 0.0027, 0.5964], ["C", 0.6655, 0.1679, 0.5954], ["C", 0.8332, 0.503, 0.5946], ["C", 0.0018, 0.8409, 0.5943], ["C", 0.9977, 0.336, 0.5949], ["Si", 0.1664, 0.6673, 0.5531], ["Si", 0.3332, 0.9998, 0.5534], ["Si", 0.1658, 0.1672, 0.5531], ["Si", 0.3335, 0.5012, 0.5537], ["Si", 0.4994, 0.8334, 0.5539], ["Si", 0.4993, 0.3345, 0.5524], ["Si", 0.6664, 0.6677, 0.5535], ["Si", 0.8331, 0.0001, 0.5538], ["Si", 0.6663, 0.1658, 0.5525], ["Si", 0.834, 0.501, 0.5521], ["Si", 0.0005, 0.8353, 0.5529], ["Si", 0.0, 0.3335, 0.5532], ["C", 0.1667, 0.5, 0.5393], ["C", 0.3333, 0.8333, 0.5393], ["C", 0.1667, 1.0, 0.5393], ["C", 0.3333, 0.3333, 0.5393], ["C", 0.5, 0.6667, 0.5393], ["C", 0.5, 0.1667, 0.5393], ["C", 0.6667, 0.5, 0.5393], ["C", 0.8333, 0.8333, 0.5393], ["C", 0.6667, 1.0, 0.5393], ["C", 0.8333, 0.3333, 0.5393], ["C", 0.0, 0.6667, 0.5393], ["C", 0.0, 0.1667, 0.5393], ["Si", 0.1667, 0.5, 0.4972], ["Si", 0.3333, 0.8333, 0.4972], ["Si", 0.1667, 1.0, 0.4972], ["Si", 0.3333, 0.3333, 0.4972], ["Si", 0.5, 0.6667, 0.4972], ["Si", 0.5, 0.1667, 0.4972], ["Si", 0.6667, 0.5, 0.4972], ["Si", 0.8333, 0.8333, 0.4972], ["Si", 0.6667, 1.0, 0.4972], ["Si", 0.8333, 0.3333, 0.4972], ["Si", 0.0, 0.6667, 0.4972], ["Si", 0.0, 0.1667, 0.4972], ["C", 0.1667, 0.6667, 0.4832], ["C", 0.3333, 0.0, 0.4832], ["C", 0.1667, 0.1667, 0.4832], ["C", 0.3333, 0.5, 0.4832], ["C", 0.5, 0.8333, 0.4832], ["C", 0.5, 0.3333, 0.4832], ["C", 0.6667, 0.6667, 0.4832], ["C", 0.8333, 0.0, 0.4832], ["C", 0.6667, 0.1667, 0.4832], ["C", 0.8333, 0.5, 0.4832], ["C", 0.0, 0.8333, 0.4832], ["C", 0.0, 0.3333, 0.4832], ["Si", 0.1667, 0.6667, 0.4412], ["Si", 0.3333, 0.0, 0.4412], ["Si", 0.1667, 0.1667, 0.4412], ["Si", 0.3333, 0.5, 0.4412], ["Si", 0.5, 0.8333, 0.4412], ["Si", 0.5, 0.3333, 0.4412], ["Si", 0.6667, 0.6667, 0.4412], ["Si", 0.8333, 0.0, 0.4412], ["Si", 0.6667, 0.1667, 0.4412], ["Si", 0.8333, 0.5, 0.4412], ["Si", 0.0, 0.8333, 0.4412], ["Si", 0.0, 0.3333, 0.4412], ["C", 1.0, 0.5, 0.4274], ["C", 0.1667, 0.8333, 0.4274], ["C", 0.0, 0.0, 0.4274], ["C", 0.1667, 0.3333, 0.4274], ["C", 0.3333, 0.6667, 0.4274], ["C", 0.3333, 0.1667, 0.4274], ["C", 0.5, 0.5, 0.4274], ["C", 0.6667, 0.8333, 0.4274], ["C", 0.5, 1.0, 0.4274], ["C", 0.6667, 0.3333, 0.4274], ["C", 0.8333, 0.6667, 0.4274], ["C", 0.8333, 0.1667, 0.4274], ["Si", 1.0, 0.5, 0.3853], ["Si", 0.1667, 0.8333, 0.3853], ["Si", 0.0, 0.0, 0.3853], ["Si", 0.1667, 0.3333, 0.3853], ["Si", 0.3333, 0.6667, 0.3853], ["Si", 0.3333, 0.1667, 0.3853], ["Si", 0.5, 0.5, 0.3853], ["Si", 0.6667, 0.8333, 0.3853], ["Si", 0.5, 1.0, 0.3853], ["Si", 0.6667, 0.3333, 0.3853], ["Si", 0.8333, 0.6667, 0.3853], ["Si", 0.8333, 0.1667, 0.3853], ["C", 0.1667, 0.6667, 0.3713], ["C", 0.3333, 0.0, 0.3713], ["C", 0.1667, 0.1667, 0.3713], ["C", 0.3333, 0.5, 0.3713], ["C", 0.5, 0.8333, 0.3713], ["C", 0.5, 0.3333, 0.3713], ["C", 0.6667, 0.6667, 0.3713], ["C", 0.8333, 0.0, 0.3713], ["C", 0.6667, 0.1667, 0.3713], ["C", 0.8333, 0.5, 0.3713], ["C", 0.0, 0.8333, 0.3713], ["C", 0.0, 0.3333, 0.3713], ["H", 0.1667, 0.6667, 0.3475], ["H", 0.3333, 0.0, 0.3475], ["H", 0.1667, 0.1667, 0.3475], ["H", 0.3333, 0.5, 0.3475], ["H", 0.5, 0.8333, 0.3475], ["H", 0.5, 0.3333, 0.3475], ["H", 0.6667, 0.6667, 0.3475], ["H", 0.8333, 0.0, 0.3475], ["H", 0.6667, 0.1667, 0.3475], ["H", 0.8333, 0.5, 0.3475], ["H", 0.0, 0.8333, 0.3475], ["H", 0.0, 0.3333, 0.3475], ["Si", 0.9986, 0.5061, 0.0014], ["Si", 0.169, 0.8367, 0.0007], ["Si", 0.9996, 0.0046, 0.9991], ["Si", 0.167, 0.338, 0.9979], ["Si", 0.3373, 0.6699, 0.0009], ["Si", 0.3363, 0.1694, 0.9978], ["Si", 0.498, 0.5013, 0.9989], ["Si", 0.671, 0.8383, 0.0009], ["Si", 0.4991, 0.0026, 0.9995], ["Si", 0.6668, 0.3388, 0.9992], ["Si", 0.8337, 0.6691, 0.0022], ["Si", 0.8355, 0.1739, 0.9992], ["C", 0.1693, 0.6698, 0.0143], ["C", 0.3341, 0.0035, 0.0138], ["C", 0.1679, 0.1707, 0.012], ["C", 0.3326, 0.501, 0.0135], ["C", 0.5028, 0.8368, 0.014], ["C", 0.4997, 0.3361, 0.0132], ["C", 0.6656, 0.6685, 0.0141], ["C", 0.8352, 0.006, 0.0138], ["C", 0.6671, 0.1707, 0.013], ["C", 0.8324, 0.5024, 0.0151], ["C", 0.0015, 0.8383, 0.014], ["C", 0.0019, 0.3387, 0.0134], ["Si", 0.1673, 0.6671, 0.0562], ["Si", 0.3336, 0.0011, 0.0558], ["Si", 0.1671, 0.1675, 0.0551], ["Si", 0.3329, 0.4996, 0.0558], ["Si", 0.5005, 0.8341, 0.0561], ["Si", 0.4997, 0.3335, 0.0555], ["Si", 0.6659, 0.6666, 0.0561], ["Si", 0.8338, 0.0012, 0.0559], ["Si", 0.6666, 0.1674, 0.0555], ["Si", 0.8328, 0.4998, 0.0565], ["Si", 0.0006, 0.8348, 0.0561], ["Si", 0.0006, 0.3341, 0.0557], ["C", 0.1667, 0.5, 0.0698], ["C", 0.3333, 0.8333, 0.0698], ["C", 0.1667, 1.0, 0.0698], ["C", 0.3333, 0.3333, 0.0698], ["C", 0.5, 0.6667, 0.0698], ["C", 0.5, 0.1667, 0.0698], ["C", 0.6667, 0.5, 0.0698], ["C", 0.8333, 0.8333, 0.0698], ["C", 0.6667, 1.0, 0.0698], ["C", 0.8333, 0.3333, 0.0698], ["C", 0.0, 0.6667, 0.0698], ["C", 0.0, 0.1667, 0.0698], ["Si", 0.1667, 0.5, 0.1119], ["Si", 0.3333, 0.8333, 0.1119], ["Si", 0.1667, 1.0, 0.1119], ["Si", 0.3333, 0.3333, 0.1119], ["Si", 0.5, 0.6667, 0.1119], ["Si", 0.5, 0.1667, 0.1119], ["Si", 0.6667, 0.5, 0.1119], ["Si", 0.8333, 0.8333, 0.1119], ["Si", 0.6667, 1.0, 0.1119], ["Si", 0.8333, 0.3333, 0.1119], ["Si", 0.0, 0.6667, 0.1119], ["Si", 0.0, 0.1667, 0.1119], ["C", 0.1667, 0.6667, 0.126], ["C", 0.3333, 0.0, 0.126], ["C", 0.1667, 0.1667, 0.126], ["C", 0.3333, 0.5, 0.126], ["C", 0.5, 0.8333, 0.126], ["C", 0.5, 0.3333, 0.126], ["C", 0.6667, 0.6667, 0.126], ["C", 0.8333, 0.0, 0.126], ["C", 0.6667, 0.1667, 0.126], ["C", 0.8333, 0.5, 0.126], ["C", 0.0, 0.8333, 0.126], ["C", 0.0, 0.3333, 0.126], ["Si", 0.1667, 0.6667, 0.1679], ["Si", 0.3333, 0.0, 0.1679], ["Si", 0.1667, 0.1667, 0.1679], ["Si", 0.3333, 0.5, 0.1679], ["Si", 0.5, 0.8333, 0.1679], ["Si", 0.5, 0.3333, 0.1679], ["Si", 0.6667, 0.6667, 0.1679], ["Si", 0.8333, 0.0, 0.1679], ["Si", 0.6667, 0.1667, 0.1679], ["Si", 0.8333, 0.5, 0.1679], ["Si", 0.0, 0.8333, 0.1679], ["Si", 0.0, 0.3333, 0.1679], ["C", 1.0, 0.5, 0.1818], ["C", 0.1667, 0.8333, 0.1818], ["C", 0.0, 0.0, 0.1818], ["C", 0.1667, 0.3333, 0.1818], ["C", 0.3333, 0.6667, 0.1818], ["C", 0.3333, 0.1667, 0.1818], ["C", 0.5, 0.5, 0.1818], ["C", 0.6667, 0.8333, 0.1818], ["C", 0.5, 1.0, 0.1818], ["C", 0.6667, 0.3333, 0.1818], ["C", 0.8333, 0.6667, 0.1818], ["C", 0.8333, 0.1667, 0.1818], ["Si", 1.0, 0.5, 0.2239], ["Si", 0.1667, 0.8333, 0.2239], ["Si", 0.0, 0.0, 0.2239], ["Si", 0.1667, 0.3333, 0.2239], ["Si", 0.3333, 0.6667, 0.2239], ["Si", 0.3333, 0.1667, 0.2239], ["Si", 0.5, 0.5, 0.2239], ["Si", 0.6667, 0.8333, 0.2239], ["Si", 0.5, 1.0, 0.2239], ["Si", 0.6667, 0.3333, 0.2239], ["Si", 0.8333, 0.6667, 0.2239], ["Si", 0.8333, 0.1667, 0.2239], ["C", 0.1667, 0.6667, 0.2379], ["C", 0.3333, 0.0, 0.2379], ["C", 0.1667, 0.1667, 0.2379], ["C", 0.3333, 0.5, 0.2379], ["C", 0.5, 0.8333, 0.2379], ["C", 0.5, 0.3333, 0.2379], ["C", 0.6667, 0.6667, 0.2379], ["C", 0.8333, 0.0, 0.2379], ["C", 0.6667, 0.1667, 0.2379], ["C", 0.8333, 0.5, 0.2379], ["C", 0.0, 0.8333, 0.2379], ["C", 0.0, 0.3333, 0.2379], ["H", 0.1667, 0.6667, 0.2617], ["H", 0.3333, 0.0, 0.2617], ["H", 0.1667, 0.1667, 0.2617], ["H", 0.3333, 0.5, 0.2617], ["H", 0.5, 0.8333, 0.2617], ["H", 0.5, 0.3333, 0.2617], ["H", 0.6667, 0.6667, 0.2617], ["H", 0.8333, 0.0, 0.2617], ["H", 0.6667, 0.1667, 0.2617], ["H", 0.8333, 0.5, 0.2617], ["H", 0.0, 0.8333, 0.2617], ["H", 0.0, 0.3333, 0.2617], ["La", 0.3686, 0.0708, 0.6833], ["Mg", 0.9237, 0.6681, 0.719], ["Mg", 0.3833, 0.1991, 0.7929], ["O", 0.3796, 0.8802, 0.7061], ["La", 0.2509, 0.9311, 0.8672], ["O", 0.0802, 0.7415, 0.8156], ["Mg", 0.9235, 0.778, 0.8286], ["Mg", 0.2112, 0.8893, 0.7862], ["Mg", 0.1362, 0.6727, 0.6668], ["Mg", 0.2823, 0.5689, 0.8796], ["O", 0.9893, 0.9985, 0.9621], ["O", 0.7497, 0.7737, 0.8583], ["Mg", 0.9922, 0.8517, 0.6682], ["O", 0.3642, 0.9966, 0.8173], ["O", 0.1473, 0.4659, 0.8473], ["O", 0.6595, 0.7765, 0.7597], ["Mg", 0.6791, 0.0889, 0.676], ["O", 0.0975, 0.9102, 0.9095], ["O", 0.2555, 0.2129, 0.7046], ["O", 0.4934, 0.993, 0.9635], ["O", 0.837, 0.359, 0.9132], ["O", 0.8556, 0.6795, 0.6432], ["O", 0.3312, 0.183, 0.6435], ["O", 0.868, 0.421, 0.8332], ["Mg", 0.7647, 0.8679, 0.7206], ["O", 0.436, 0.3931, 0.7703], ["Mg", 0.2048, 0.8078, 0.7298], ["O", 0.5193, 0.6838, 0.9106], ["Mg", 0.392, 0.8143, 0.8136], ["O", 0.256, 0.2171, 0.8249], ["O", 0.3345, 0.8092, 0.7663], ["O", 0.6073, 0.9473, 0.8114], ["O", 0.1662, 0.3462, 0.9607], ["Mg", 0.1423, 0.0441, 0.7322], ["Mg", 0.8785, 0.8329, 0.767], ["O", 0.0419, 0.4902, 0.7814], ["Mg", 0.1207, 0.4855, 0.7336], ["O", 0.775, 0.6035, 0.8], ["Mg", 0.1803, 0.1984, 0.6652], ["O", 0.1608, 0.8238, 0.9644], ["Mg", 0.9981, 0.3672, 0.9411], ["La", 0.6161, 0.69, 0.8135], ["O", 0.995, 0.5025, 0.6448], ["La", 0.5797, 0.1772, 0.9243], ["O", 0.3028, 0.0587, 0.7581], ["O", 0.6363, 0.9961, 0.9175], ["O", 0.8086, 0.7397, 0.6982], ["La", 0.5376, 0.0252, 0.747], ["O", 0.6798, 0.8417, 0.9637], ["O", 0.0162, 0.0189, 0.6461], ["La", 0.9166, 0.2939, 0.871], ["La", 0.1948, 0.1616, 0.9236], ["La", 0.6252, 0.9096, 0.8728], ["O", 0.9526, 0.317, 0.7078], ["Mg", 0.6368, 0.4429, 0.77], ["O", 0.8867, 0.9132, 0.8046], ["Mg", 0.3235, 0.3739, 0.7332], ["O", 0.3041, 0.6712, 0.6457], ["O", 0.1615, 0.8428, 0.6453], ["O", 0.3436, 0.675, 0.9638], ["O", 0.6579, 0.1421, 0.8636], ["O", 0.1658, 0.5389, 0.9152], ["La", 0.2124, 0.3906, 0.801], ["O", 0.7866, 0.6529, 0.9115], ["Mg", 0.0013, 0.8315, 0.9464], ["Mg", 0.6904, 0.659, 0.6631], ["O", 0.151, 0.3388, 0.6454], ["O", 0.8335, 0.669, 0.9658], ["Mg", 0.9198, 0.874, 0.8877], ["O", 0.0308, 0.7866, 0.7563], ["Mg", 0.6253, 0.6043, 0.8845], ["O", 0.5123, 0.0127, 0.647], ["O", 0.8, 0.4944, 0.744], ["O", 0.9455, 0.194, 0.8176], ["Mg", 0.8216, 0.0222, 0.939], ["O", 0.9171, 0.058, 0.8992], ["O", 0.79, 0.1746, 0.7624], ["O", 0.4936, 0.5108, 0.9627], ["O", 0.9933, 0.5178, 0.9646], ["O", 0.0826, 0.6229, 0.7088], ["O", 0.6579, 0.9506, 0.7062], ["Mg", 0.5132, 0.8358, 0.9434], ["Mg", 0.9522, 0.1844, 0.7377], ["Mg", 0.3377, 0.5102, 0.9353], ["O", 0.344, 0.5698, 0.7242], ["Mg", 0.3721, 0.3095, 0.8633], ["O", 0.372, 0.7755, 0.859], ["Mg", 0.8232, 0.51, 0.9383], ["O", 0.557, 0.4735, 0.8498], ["O", 0.0514, 0.9383, 0.8532], ["Mg", 0.9464, 0.606, 0.7787], ["Mg", 0.9904, 0.3428, 0.666], ["O", 0.6044, 0.2773, 0.7986], ["O", 0.6732, 0.352, 0.963], ["Mg", 0.7984, 0.0295, 0.7928], ["O", 0.14, 0.3214, 0.7527], ["La", 0.46, 0.7398, 0.6846], ["Mg", 0.664, 0.667, 0.9437], ["Mg", 0.0412, 0.0792, 0.8288], ["Mg", 0.6949, 0.4317, 0.8302], ["O", 0.829, 0.1803, 0.646], ["Mg", 0.5724, 0.1108, 0.8245], ["O", 0.9431, 0.0015, 0.7408], ["Mg", 0.1739, 0.6677, 0.9462], ["O", 0.6595, 0.8194, 0.6469], ["O", 0.6128, 0.1889, 0.7059], ["O", 0.3054, 0.3901, 0.8954], ["O", 0.1262, 0.904, 0.7015], ["O", 0.3905, 0.6347, 0.8006], ["O", 0.8503, 0.1856, 0.9628], ["Mg", 0.4368, 0.6891, 0.7589], ["O", 0.3782, 0.1589, 0.8891], ["Mg", 0.7924, 0.3287, 0.7252], ["Mg", 0.0704, 0.5647, 0.8257], ["Mg", 0.8708, 0.3134, 0.7963], ["O", 0.5087, 0.5138, 0.6469], ["O", 0.3435, 0.1693, 0.9616]]}, "structure_after_r2scan": {"lattice_angstrom": [[9.228, 5.328, 0.0], [-9.228, 5.328, 0.0], [0.0, 0.0, 44.988]], "sites_fractional": [["Si", 0.0002, 0.5001, 0.6097], ["Si", 0.1685, 0.8351, 0.608], ["Si", 0.0007, 0.0023, 0.6099], ["Si", 0.1644, 0.3353, 0.6109], ["Si", 0.3278, 0.6663, 0.6093], ["Si", 0.332, 0.1657, 0.6093], ["Si", 0.4985, 0.5034, 0.6108], ["Si", 0.6651, 0.8319, 0.6106], ["Si", 0.4989, 0.9983, 0.6097], ["Si", 0.666, 0.3335, 0.6013], ["Si", 0.8369, 0.6698, 0.6074], ["Si", 0.8336, 0.1676, 0.6109], ["C", 0.1636, 0.6665, 0.5944], ["C", 0.3353, 0.0018, 0.595], ["C", 0.1667, 0.1694, 0.5957], ["C", 0.3317, 0.5001, 0.5961], ["C", 0.4988, 0.8322, 0.5957], ["C", 0.4989, 0.3353, 0.5959], ["C", 0.6667, 0.6666, 0.5954], ["C", 0.832, 0.0004, 0.5964], ["C", 0.6665, 0.1662, 0.5953], ["C", 0.8338, 0.5003, 0.5948], ["C", 0.0019, 0.8368, 0.5945], ["C", 0.9985, 0.3333, 0.5958], ["Si", 0.1663, 0.6663, 0.5531], ["Si", 0.3333, 0.9998, 0.5533], ["Si", 0.1661, 0.1669, 0.5537], ["Si", 0.3329, 0.5001, 0.5539], ["Si", 0.4994, 0.8326, 0.5537], ["Si", 0.4991, 0.3338, 0.5527], ["Si", 0.6662, 0.6672, 0.5535], ["Si", 0.8334, 0.0001, 0.554], ["Si", 0.6668, 0.1659, 0.5526], ["Si", 0.8341, 0.5003, 0.5523], ["Si", 0.0004, 0.8347, 0.553], ["Si", 0.0003, 0.3331, 0.5538], ["C", 0.1667, 0.5, 0.5393], ["C", 0.3333, 0.8333, 0.5393], ["C", 0.1667, 1.0, 0.5393], ["C", 0.3333, 0.3333, 0.5393], ["C", 0.5, 0.6667, 0.5393], ["C", 0.5, 0.1667, 0.5393], ["C", 0.6667, 0.5, 0.5393], ["C", 0.8333, 0.8333, 0.5393], ["C", 0.6667, 1.0, 0.5393], ["C", 0.8333, 0.3333, 0.5393], ["C", 0.0, 0.6667, 0.5393], ["C", 0.0, 0.1667, 0.5393], ["Si", 0.1667, 0.5, 0.4972], ["Si", 0.3333, 0.8333, 0.4972], ["Si", 0.1667, 1.0, 0.4972], ["Si", 0.3333, 0.3333, 0.4972], ["Si", 0.5, 0.6667, 0.4972], ["Si", 0.5, 0.1667, 0.4972], ["Si", 0.6667, 0.5, 0.4972], ["Si", 0.8333, 0.8333, 0.4972], ["Si", 0.6667, 1.0, 0.4972], ["Si", 0.8333, 0.3333, 0.4972], ["Si", 0.0, 0.6667, 0.4972], ["Si", 0.0, 0.1667, 0.4972], ["C", 0.1667, 0.6667, 0.4832], ["C", 0.3333, 0.0, 0.4832], ["C", 0.1667, 0.1667, 0.4832], ["C", 0.3333, 0.5, 0.4832], ["C", 0.5, 0.8333, 0.4832], ["C", 0.5, 0.3333, 0.4832], ["C", 0.6667, 0.6667, 0.4832], ["C", 0.8333, 0.0, 0.4832], ["C", 0.6667, 0.1667, 0.4832], ["C", 0.8333, 0.5, 0.4832], ["C", 0.0, 0.8333, 0.4832], ["C", 0.0, 0.3333, 0.4832], ["Si", 0.1667, 0.6667, 0.4412], ["Si", 0.3333, 0.0, 0.4412], ["Si", 0.1667, 0.1667, 0.4412], ["Si", 0.3333, 0.5, 0.4412], ["Si", 0.5, 0.8333, 0.4412], ["Si", 0.5, 0.3333, 0.4412], ["Si", 0.6667, 0.6667, 0.4412], ["Si", 0.8333, 0.0, 0.4412], ["Si", 0.6667, 0.1667, 0.4412], ["Si", 0.8333, 0.5, 0.4412], ["Si", 0.0, 0.8333, 0.4412], ["Si", 0.0, 0.3333, 0.4412], ["C", 1.0, 0.5, 0.4274], ["C", 0.1667, 0.8333, 0.4274], ["C", 0.0, 0.0, 0.4274], ["C", 0.1667, 0.3333, 0.4274], ["C", 0.3333, 0.6667, 0.4274], ["C", 0.3333, 0.1667, 0.4274], ["C", 0.5, 0.5, 0.4274], ["C", 0.6667, 0.8333, 0.4274], ["C", 0.5, 1.0, 0.4274], ["C", 0.6667, 0.3333, 0.4274], ["C", 0.8333, 0.6667, 0.4274], ["C", 0.8333, 0.1667, 0.4274], ["Si", 1.0, 0.5, 0.3853], ["Si", 0.1667, 0.8333, 0.3853], ["Si", 0.0, 0.0, 0.3853], ["Si", 0.1667, 0.3333, 0.3853], ["Si", 0.3333, 0.6667, 0.3853], ["Si", 0.3333, 0.1667, 0.3853], ["Si", 0.5, 0.5, 0.3853], ["Si", 0.6667, 0.8333, 0.3853], ["Si", 0.5, 1.0, 0.3853], ["Si", 0.6667, 0.3333, 0.3853], ["Si", 0.8333, 0.6667, 0.3853], ["Si", 0.8333, 0.1667, 0.3853], ["C", 0.1667, 0.6667, 0.3713], ["C", 0.3333, 0.0, 0.3713], ["C", 0.1667, 0.1667, 0.3713], ["C", 0.3333, 0.5, 0.3713], ["C", 0.5, 0.8333, 0.3713], ["C", 0.5, 0.3333, 0.3713], ["C", 0.6667, 0.6667, 0.3713], ["C", 0.8333, 0.0, 0.3713], ["C", 0.6667, 0.1667, 0.3713], ["C", 0.8333, 0.5, 0.3713], ["C", 0.0, 0.8333, 0.3713], ["C", 0.0, 0.3333, 0.3713], ["H", 0.1667, 0.6667, 0.3475], ["H", 0.3333, 0.0, 0.3475], ["H", 0.1667, 0.1667, 0.3475], ["H", 0.3333, 0.5, 0.3475], ["H", 0.5, 0.8333, 0.3475], ["H", 0.5, 0.3333, 0.3475], ["H", 0.6667, 0.6667, 0.3475], ["H", 0.8333, 0.0, 0.3475], ["H", 0.6667, 0.1667, 0.3475], ["H", 0.8333, 0.5, 0.3475], ["H", 0.0, 0.8333, 0.3475], ["H", 0.0, 0.3333, 0.3475], ["Si", 0.9967, 0.5002, 0.001], ["Si", 0.1703, 0.8311, 0.0009], ["Si", 0.9992, 0.0005, 0.9997], ["Si", 0.166, 0.3318, 0.9982], ["Si", 0.3353, 0.6647, 0.0012], ["Si", 0.3342, 0.164, 0.9983], ["Si", 0.4964, 0.4958, 0.9997], ["Si", 0.6704, 0.8328, 0.0011], ["Si", 0.499, 0.9976, 0.9999], ["Si", 0.6648, 0.3323, 0.9994], ["Si", 0.8315, 0.663, 0.0018], ["Si", 0.8344, 0.1674, 0.9991], ["C", 0.1674, 0.664, 0.0146], ["C", 0.334, 0.9992, 0.014], ["C", 0.1672, 0.1661, 0.0126], ["C", 0.3312, 0.4965, 0.0139], ["C", 0.502, 0.8321, 0.0142], ["C", 0.4985, 0.3309, 0.0134], ["C", 0.6651, 0.6639, 0.0143], ["C", 0.8344, 0.001, 0.014], ["C", 0.6667, 0.1659, 0.0131], ["C", 0.8311, 0.4976, 0.0148], ["C", 0.0009, 0.8331, 0.0136], ["C", 0.0005, 0.3337, 0.0132], ["Si", 0.1668, 0.666, 0.0563], ["Si", 0.3336, 0.0003, 0.0558], ["Si", 0.167, 0.1668, 0.0552], ["Si", 0.3325, 0.4988, 0.0558], ["Si", 0.5005, 0.8332, 0.056], ["Si", 0.4995, 0.3326, 0.0555], ["Si", 0.6659, 0.6658, 0.0561], ["Si", 0.8336, 0.0005, 0.0559], ["Si", 0.6667, 0.1666, 0.0554], ["Si", 0.8325, 0.4991, 0.0563], ["Si", 0.0004, 0.8338, 0.0558], ["Si", 0.0003, 0.3334, 0.0555], ["C", 0.1667, 0.5, 0.0698], ["C", 0.3333, 0.8333, 0.0698], ["C", 0.1667, 1.0, 0.0698], ["C", 0.3333, 0.3333, 0.0698], ["C", 0.5, 0.6667, 0.0698], ["C", 0.5, 0.1667, 0.0698], ["C", 0.6667, 0.5, 0.0698], ["C", 0.8333, 0.8333, 0.0698], ["C", 0.6667, 1.0, 0.0698], ["C", 0.8333, 0.3333, 0.0698], ["C", 0.0, 0.6667, 0.0698], ["C", 0.0, 0.1667, 0.0698], ["Si", 0.1667, 0.5, 0.1119], ["Si", 0.3333, 0.8333, 0.1119], ["Si", 0.1667, 1.0, 0.1119], ["Si", 0.3333, 0.3333, 0.1119], ["Si", 0.5, 0.6667, 0.1119], ["Si", 0.5, 0.1667, 0.1119], ["Si", 0.6667, 0.5, 0.1119], ["Si", 0.8333, 0.8333, 0.1119], ["Si", 0.6667, 1.0, 0.1119], ["Si", 0.8333, 0.3333, 0.1119], ["Si", 0.0, 0.6667, 0.1119], ["Si", 0.0, 0.1667, 0.1119], ["C", 0.1667, 0.6667, 0.126], ["C", 0.3333, 0.0, 0.126], ["C", 0.1667, 0.1667, 0.126], ["C", 0.3333, 0.5, 0.126], ["C", 0.5, 0.8333, 0.126], ["C", 0.5, 0.3333, 0.126], ["C", 0.6667, 0.6667, 0.126], ["C", 0.8333, 0.0, 0.126], ["C", 0.6667, 0.1667, 0.126], ["C", 0.8333, 0.5, 0.126], ["C", 0.0, 0.8333, 0.126], ["C", 0.0, 0.3333, 0.126], ["Si", 0.1667, 0.6667, 0.1679], ["Si", 0.3333, 0.0, 0.1679], ["Si", 0.1667, 0.1667, 0.1679], ["Si", 0.3333, 0.5, 0.1679], ["Si", 0.5, 0.8333, 0.1679], ["Si", 0.5, 0.3333, 0.1679], ["Si", 0.6667, 0.6667, 0.1679], ["Si", 0.8333, 0.0, 0.1679], ["Si", 0.6667, 0.1667, 0.1679], ["Si", 0.8333, 0.5, 0.1679], ["Si", 0.0, 0.8333, 0.1679], ["Si", 0.0, 0.3333, 0.1679], ["C", 1.0, 0.5, 0.1818], ["C", 0.1667, 0.8333, 0.1818], ["C", 0.0, 0.0, 0.1818], ["C", 0.1667, 0.3333, 0.1818], ["C", 0.3333, 0.6667, 0.1818], ["C", 0.3333, 0.1667, 0.1818], ["C", 0.5, 0.5, 0.1818], ["C", 0.6667, 0.8333, 0.1818], ["C", 0.5, 1.0, 0.1818], ["C", 0.6667, 0.3333, 0.1818], ["C", 0.8333, 0.6667, 0.1818], ["C", 0.8333, 0.1667, 0.1818], ["Si", 1.0, 0.5, 0.2239], ["Si", 0.1667, 0.8333, 0.2239], ["Si", 0.0, 0.0, 0.2239], ["Si", 0.1667, 0.3333, 0.2239], ["Si", 0.3333, 0.6667, 0.2239], ["Si", 0.3333, 0.1667, 0.2239], ["Si", 0.5, 0.5, 0.2239], ["Si", 0.6667, 0.8333, 0.2239], ["Si", 0.5, 1.0, 0.2239], ["Si", 0.6667, 0.3333, 0.2239], ["Si", 0.8333, 0.6667, 0.2239], ["Si", 0.8333, 0.1667, 0.2239], ["C", 0.1667, 0.6667, 0.2379], ["C", 0.3333, 0.0, 0.2379], ["C", 0.1667, 0.1667, 0.2379], ["C", 0.3333, 0.5, 0.2379], ["C", 0.5, 0.8333, 0.2379], ["C", 0.5, 0.3333, 0.2379], ["C", 0.6667, 0.6667, 0.2379], ["C", 0.8333, 0.0, 0.2379], ["C", 0.6667, 0.1667, 0.2379], ["C", 0.8333, 0.5, 0.2379], ["C", 0.0, 0.8333, 0.2379], ["C", 0.0, 0.3333, 0.2379], ["H", 0.1667, 0.6667, 0.2617], ["H", 0.3333, 0.0, 0.2617], ["H", 0.1667, 0.1667, 0.2617], ["H", 0.3333, 0.5, 0.2617], ["H", 0.5, 0.8333, 0.2617], ["H", 0.5, 0.3333, 0.2617], ["H", 0.6667, 0.6667, 0.2617], ["H", 0.8333, 0.0, 0.2617], ["H", 0.6667, 0.1667, 0.2617], ["H", 0.8333, 0.5, 0.2617], ["H", 0.0, 0.8333, 0.2617], ["H", 0.0, 0.3333, 0.2617], ["La", 0.3626, 0.026, 0.6826], ["Mg", 0.8949, 0.5959, 0.7151], ["Mg", 0.3624, 0.1221, 0.7921], ["O", 0.3371, 0.8008, 0.7005], ["La", 0.2272, 0.8933, 0.8657], ["O", 0.0741, 0.6697, 0.8127], ["Mg", 0.9125, 0.6949, 0.8239], ["Mg", 0.192, 0.8188, 0.7832], ["Mg", 0.1455, 0.6712, 0.6697], ["Mg", 0.2534, 0.5204, 0.8792], ["O", 0.9908, 0.9928, 0.9626], ["O", 0.6882, 0.7165, 0.8609], ["Mg", 0.0029, 0.8355, 0.664], ["O", 0.3367, 0.9326, 0.815], ["O", 0.1159, 0.3897, 0.8498], ["O", 0.6235, 0.7291, 0.7634], ["Mg", 0.6669, 0.0043, 0.6711], ["O", 0.0757, 0.876, 0.9102], ["O", 0.2245, 0.1352, 0.7048], ["O", 0.4951, 0.9855, 0.9639], ["O", 0.8277, 0.3325, 0.9124], ["O", 0.8507, 0.6721, 0.6433], ["O", 0.3335, 0.1703, 0.6452], ["O", 0.8486, 0.3633, 0.832], ["Mg", 0.7228, 0.7894, 0.724], ["O", 0.4176, 0.3197, 0.7731], ["Mg", 0.1776, 0.7216, 0.7287], ["O", 0.5119, 0.6735, 0.9143], ["Mg", 0.3547, 0.7383, 0.8154], ["O", 0.2217, 0.1332, 0.8298], ["O", 0.3087, 0.7323, 0.7645], ["O", 0.5741, 0.8676, 0.8152], ["O", 0.1642, 0.3337, 0.9611], ["Mg", 0.1085, 0.9514, 0.7307], ["Mg", 0.8505, 0.7469, 0.7672], ["O", 0.0179, 0.4073, 0.7806], ["Mg", 0.0952, 0.4015, 0.7354], ["O", 0.7644, 0.5531, 0.7939], ["Mg", 0.1746, 0.1784, 0.666], ["O", 0.1657, 0.8158, 0.9648], ["Mg", 0.9926, 0.3532, 0.9408], ["La", 0.5933, 0.6118, 0.8154], ["O", 0.997, 0.5001, 0.6457], ["La", 0.571, 0.1599, 0.9251], ["O", 0.2819, 0.9883, 0.7555], ["O", 0.6339, 0.9849, 0.9162], ["O", 0.7459, 0.6474, 0.703], ["La", 0.5138, 0.9405, 0.7439], ["O", 0.6797, 0.8333, 0.9641], ["O", 0.0124, 0.0047, 0.6464], ["La", 0.8808, 0.2273, 0.871], ["La", 0.186, 0.136, 0.9239], ["La", 0.5867, 0.8553, 0.8737], ["O", 0.9367, 0.2403, 0.709], ["Mg", 0.6229, 0.3706, 0.7711], ["O", 0.8636, 0.8369, 0.8047], ["Mg", 0.2988, 0.2878, 0.7364], ["O", 0.3055, 0.6612, 0.6451], ["O", 0.1708, 0.8378, 0.6442], ["O", 0.3393, 0.6672, 0.9644], ["O", 0.6191, 0.1173, 0.8595], ["O", 0.162, 0.5133, 0.9168], ["La", 0.1801, 0.3051, 0.8032], ["O", 0.7503, 0.6037, 0.9107], ["Mg", 0.0041, 0.8241, 0.9494], ["Mg", 0.6883, 0.6523, 0.6632], ["O", 0.1522, 0.3306, 0.6476], ["O", 0.8298, 0.6604, 0.9651], ["Mg", 0.8813, 0.8049, 0.8886], ["O", 0.0137, 0.7149, 0.7544], ["Mg", 0.5705, 0.5384, 0.8868], ["O", 0.5108, 0.0041, 0.6455], ["O", 0.7823, 0.4166, 0.7429], ["O", 0.9051, 0.1132, 0.8193], ["Mg", 0.8166, 0.0077, 0.9382], ["O", 0.9061, 0.0212, 0.8978], ["O", 0.7625, 0.0916, 0.7621], ["O", 0.4907, 0.501, 0.9636], ["O", 0.9898, 0.5077, 0.9641], ["O", 0.0638, 0.5365, 0.7067], ["O", 0.6153, 0.8604, 0.7048], ["Mg", 0.512, 0.8259, 0.9442], ["Mg", 0.9315, 0.1036, 0.7385], ["Mg", 0.3359, 0.5006, 0.9369], ["O", 0.3165, 0.485, 0.7272], ["Mg", 0.3568, 0.2604, 0.8635], ["O", 0.3336, 0.7232, 0.8609], ["Mg", 0.8147, 0.4918, 0.9373], ["O", 0.5467, 0.4071, 0.85], ["O", 0.0019, 0.8386, 0.8537], ["Mg", 0.9294, 0.5299, 0.7755], ["Mg", 0.9845, 0.3377, 0.6698], ["O", 0.5896, 0.204, 0.7978], ["O", 0.6686, 0.3387, 0.9632], ["Mg", 0.7585, 0.9394, 0.7925], ["O", 0.1154, 0.2328, 0.7557], ["La", 0.4184, 0.6414, 0.6856], ["Mg", 0.6568, 0.6531, 0.9435], ["Mg", 0.9962, 0.9938, 0.8317], ["Mg", 0.6505, 0.3054, 0.839], ["O", 0.8259, 0.169, 0.647], ["Mg", 0.543, 0.0314, 0.8211], ["O", 0.913, 0.9161, 0.7401], ["Mg", 0.1703, 0.6553, 0.9451], ["O", 0.6618, 0.8224, 0.647], ["O", 0.5912, 0.1117, 0.706], ["O", 0.3378, 0.3874, 0.8947], ["O", 0.0819, 0.8035, 0.6992], ["O", 0.3552, 0.5547, 0.8043], ["O", 0.8477, 0.1721, 0.9628], ["Mg", 0.4029, 0.6088, 0.7622], ["O", 0.3564, 0.1173, 0.8918], ["Mg", 0.7711, 0.2464, 0.7257], ["Mg", 0.0498, 0.4895, 0.8243], ["Mg", 0.8365, 0.2356, 0.7961], ["O", 0.5027, 0.5117, 0.647], ["O", 0.3353, 0.1579, 0.962]]}, "definitions": "The barrier for holes is the channel's valence edge less the insulator's, and that for electrons is the insulator's conduction edge less the channel's. By our own rule, the glass's valence edge passes over one filled level for every 20 anions, which in oxides usually puts it 0.2 to 0.7 eV under the highest, and with nitrogen can put it further. Its conduction edge passes over up to as many empty levels that are spread over fewer than ten atoms.", "run_times": ["r²SCAN and HSE06 on the channel's crystal (8 atoms): 8 s on 16 vCPUs (Intel Xeon).", "melt, quench and vibrations of the glass with PET-MAD, 6 runs (126 atoms): 1,002 to 2,464 s each on 4 vCPUs (AMD EPYC, Intel Xeon).", "r²SCAN relaxation of the glass in the DFT code, 6 runs (126 atoms): 178 to 383 s each on 16 vCPUs (AMD EPYC, Intel Xeon).", "levels of the glass in the DFT code, once with HSE06 and twice with dielectric-dependent PBE0, 6 runs (126 atoms): 284 to 640 s each on 16 vCPUs (AMD EPYC, Intel Xeon).", "melt and quench of the insulator on the channel with PET-MAD, 10 runs (285 atoms): 657 to 2,538 s each on 16 vCPUs (AMD EPYC, Intel Xeon).", "r²SCAN relaxation of the stack in the DFT code, 10 runs (381 atoms): 284 to 684 s each on 16 vCPUs (Intel Xeon)."]}